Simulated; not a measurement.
{"formula": "BaGeO3", "space_group": "P2_12_12_1", "property": "vacancy", "of": {"defect": "O vacancy", "site": ["O", "4a", 0.2443, 0.6156, 0.6757], "charge": 0}, "method": {"name": "r²SCAN supercell, relaxed in a fixed cell", "program": "dft", "known_error": "In 25 pure metals the vacancy's energy was 0.3 eV from the measured one on average and up to 1.1 eV off, and O's in twelve oxides 0.8 eV and up to 1.9; no alloy or metallic compound was checked, and of magnetic compounds only two oxides, whose O vacancies were 0.3 and 0.9 eV too high."}, "notes": ["It is in a supercell of 80 atoms that repeats every 10.9 Å.", "In the compound the chemical potential of O is at most its element's, and wherever it is lower, the vacancy costs less by as much.", "Only the neutral defect was calculated, though in a crystal with a gap a charged one may cost less.", "An element's sites are numbered in the order in which the structure lists them.", "The remaining notes are on the crystal's structure and ground state.", "A real form can lie above another if it is made at high pressure or temperature. DFT can also misrank two forms, as r²SCAN puts rutile above anatase, and hcp Co above bcc.", "The gap in r²SCAN is typically 20 to 30% too narrow, by our tests."], "values": {"formation_energy_with_its_atom_put_in_its_element_eV": 3.54, "the_same_with_no_atom_moved_eV": 4.1, "element_as": "O₂ molecules", "change_of_net_moment_muB": 0.0}, "structure": {"cell": {"a": 4.625, "b": 5.735, "c": 12.875}, "sites": [["Ba", "4a", 0.2237, 0.1828, 0.3606], ["Ge", "4a", 0.1742, 0.8074, 0.5762], ["O", "4a", 0.2099, 0.2865, 0.9492], ["O", "4a", 0.2368, 0.1026, 0.5884], ["O", "4a", 0.2443, 0.6156, 0.6757]], "relaxed_in": "r²SCAN", "starting_structure": "a calculated one from the Materials Project"}, "ground_state": {"method": "r²SCAN", "program": "dft", "energy_above_hull_meV_per_atom": 15, "magnetic_order": "none"}, "notes_on_the_results": {"notes": ["Of the sites that DFT relaxed, the cheapest is O3.", "Relaxing moves the nearest atom, Ge, by 0.23 Å inwards.", "The crystal's gap in r²SCAN is 4.38 eV, and the vacancy leaves 2.0 electrons in it, about 1.3 eV above the valence band. Further filled levels lie up to about 0.2 eV above the valence band.", "A learned potential (PET-OMat) gave DFT its first guesses, and found no other low minimum by pushing the atoms around this vacancy. Also relaxed: O2, 0.04 eV higher (its largest move is Ge's 0.33 Å and its highest filled level lies about 1.3 eV above the valence band); O1, 0.27 eV higher (its largest move is Ge's 0.41 Å, its shortest new contact is Ge–Ge at 2.49 Å and its highest filled level lies about 0.8 eV above the valence band).", "The remaining notes are on the crystal's structure and ground state.", "The crystal lies 15 meV per atom above another structure of this formula, one from OQMD in space group C2/c."]}, "run_times": {"this_property": ["The learned potential PET-OMat, relaxations of a supercell with a vacancy (79 atoms, 3 defect positions): 2.2 min on 16 vCPUs (AMD EPYC).", "r²SCAN relaxation in a fixed cell, 6 runs (6 k-points): from 45 s (79 atoms, 6 steps) to 54 s (80 atoms, 6 steps) on 16 vCPUs, summing to 4.8 min.", "r²SCAN single point, 15 runs (79 atoms): from 20 s (6 k-points) to 70 s (6 k-points, spin-polarised) on 16 vCPUs, summing to 9.5 min.", "r²SCAN single point, 2 runs (20 atoms): 14 s (24 k-points) and 21 s (64 k-points) on 4 vCPUs (AMD EPYC).", "Together these used 4.4 vCPU-hours.", "Its runs, timed or not, include those on the perfect crystal, but not any shared ones behind its element's energy."]}}